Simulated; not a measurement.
{"formula": "Ca2Pt4Al3Si", "space_group": "P-4m2", "property": "relaxed structure and formation energy", "method": {"name": "r²SCAN", "program": "our DFT code", "known_error": "On alloys and other crystals with few anions or none in our tests, it missed measured formation enthalpies by 0.05 eV per atom and volumes by 1.5% on average. Its competing phases and elements may have used any of our builds. Put on one zero, their energies agreed within 0.13 meV per atom in nine of ten, but about one magnetic run in fifty ended in another state."}, "notes": ["A learned potential took the relaxation's first steps, and DFT finished it. No distortion of lower symmetry was looked for, except any that an order of spins or orbitals brings, so the crystal may be unstable against one.", "The values with spin–orbit coupling rest on a further run, with no atom moved. All the others leave it out. In our tests on six compounds, our DFT code and VASP differed by 0.01 eV per atom on average in the coupling's effect on the formation energy.", "The hull is built from a list of measured and predicted phases of these elements, in the same method. Most of those were relaxed by a learned potential and then loosely by DFT, which in a few left the potential's cell as it was.", "In our tests the cohesive energies of 22 transition metals missed by 0.4 eV per atom on average, and a compound carries its elements' errors in proportion.", "The states at the Fermi level are averaged over about 0.1 eV.", "A label such as Pt1 counts that element's sites, in the structure's order.", "The formation energy is relative to fcc Ca, fcc Pt, fcc Al and diamond Si.", "Our list of phases has no other structure of this formula, so none was compared."], "structure": {"cell": {"a": 4.173, "c": 10.439}, "sites": [["Ca", "2g", 0, 0.5, 0.256], ["Pt", "1a", 0, 0, 0], ["Pt", "1b", 0.5, 0.5, 0], ["Pt", "2g", 0, 0.5, 0.6285], ["Al", "1c", 0.5, 0.5, 0.5], ["Al", "2g", 0, 0.5, 0.8666], ["Si", "1d", 0, 0, 0.5]], "relaxed_in": "r²SCAN", "before_relaxation": {"source": "a calculated one from the Alexandria database", "space_group": "P-4m2", "cell": {"a": 4.351, "c": 9.897}, "sites": [["Ca", "2g", 0, 0.5, 0.2493], ["Pt", "1a", 0, 0, 0], ["Pt", "1b", 0.5, 0.5, 0], ["Pt", "2g", 0, 0.5, 0.6237], ["Al", "1c", 0.5, 0.5, 0.5], ["Al", "2g", 0, 0.5, 0.8738], ["Si", "1d", 0, 0, 0.5]]}}, "values": {"formation_energy_eV_per_atom": -1.067, "energy_above_hull_meV_per_atom": 32, "cohesive_energy_eV_per_atom": 5.3, "band_gap_eV": 0.0, "states_at_fermi_level_per_eV_per_atom": 0.45, "unenhanced_sommerfeld_coefficient_mJ_per_K2_per_mol_of_atoms": 1.06, "density_g_per_cm3": 8.86, "volume_Å3_per_atom": 18.18, "magnetic_order": "none", "formation_energy_with_spin_orbit_eV_per_atom": -1.051, "band_gap_with_spin_orbit_eV": 0.0, "states_at_fermi_level_with_spin_orbit_per_eV_per_atom": 0.47, "dimensions_of_bonding": 3, "is_polar": false, "nearest_neighbours_Å": {"Pt–Al": 2.48, "Pt–Si": 2.48, "Ca–Pt": 3.19}, "neighbours": {"Ca": "8 Pt (4 at 3.19 and 4 at 3.39 Å), 6 Al (4 at 3.22 and 2 at 3.29 Å) and 2 Si at 3.29 Å", "Pt1 and Pt2": "4 Al at 2.51 Å, 4 Pt at 2.95 Å and 4 Ca at 3.39 Å [distorted cuboctahedron]", "Pt3": "3 Al (2 at 2.48 and 1 at 2.49 Å), 2 Si at 2.48 Å and 4 Ca at 3.19 Å", "Al1": "4 Pt at 2.48 Å, 4 Si at 2.95 Å and 4 Ca at 3.29 Å [distorted cuboctahedron]", "Al2": "5 Pt (1 at 2.49 and 4 at 2.51 Å) and 4 Ca at 3.22 Å", "Si": "4 Pt at 2.48 Å, 4 Al at 2.95 Å and 4 Ca at 3.29 Å [distorted cuboctahedron]"}, "lowest_mixture_of_other_formulas": [{"formula": "Ca4Pt4Si3", "space_group": "C2/c", "share_of_atoms": 0.367, "formation_energy_eV_per_atom": -1.095, "structure_is_by_analogy": true}, {"formula": "CaPt2Al2", "space_group": "I4/mmm", "share_of_atoms": 0.333, "formation_energy_eV_per_atom": -1.108, "structure_is_from": "OQMD"}, {"formula": "Pt2Al3", "space_group": "P-3m1", "share_of_atoms": 0.167, "formation_energy_eV_per_atom": -1.083, "structure_is_from": "the Materials Project"}, {"formula": "PtAl", "space_group": "P2_13", "share_of_atoms": 0.133, "formation_energy_eV_per_atom": -1.11, "structure_is_from": "the Materials Project"}], "energy_above_that_mixture_meV_per_atom": 32}, "notes_on_the_results": {"notes": ["No lower state came from starting with parallel or opposed spins. The first, coarse run had moments, which died in the relaxation."]}, "run_times": {"relaxation_and_ground_state": ["The learned potential PET-MAD, first guess at the structure, which DFT may not use (10 atoms): 12 s on 4 vCPUs (Intel Xeon).", "Our DFT code, r²SCAN single point, 9 runs (10 atoms): from 10 s (196 k-points, light settings) to 31 s (196 k-points, spin-polarised, light settings) on 4 vCPUs (AMD EPYC), summing to 3.0 min.", "Our DFT code, r²SCAN single point, 3 runs (20 atoms, spin-polarised, light settings): from 14 s (98 k-points) to 24 s (108 k-points) on 16 vCPUs (AMD EPYC), summing to 55 s.", "Our DFT code, r²SCAN relaxation, 3 runs (10 atoms): from 11 s (486 k-points, 4 steps) to 18 s (196 k-points, spin-polarised, 7 steps) on 16 vCPUs (AMD EPYC), summing to 45 s.", "Our DFT code, r²SCAN single point with band energies (10 atoms, 256 k-points, bands at 126 k-points): 11 s on 16 vCPUs (AMD EPYC).", "Our DFT code, r²SCAN single point with density of states (10 atoms, 147 k-points, 1,176-point k-mesh for the density of states): 20 s on 4 vCPUs (AMD EPYC).", "Our DFT code, r²SCAN+SOC single point with density of states (10 atoms, 147 k-points, 1,176-point k-mesh for the density of states): 38 s on 16 vCPUs (AMD EPYC).", "Together these used 54 vCPU-minutes."]}}